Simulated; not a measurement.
{"formula": "Ge", "space_group": "Fd-3m", "property": "point defect", "of": {"defect": "Sb on Ge's site"}, "method": {"name": "HSE06 supercell at one k-point, with the atoms relaxed from where r²SCAN left them after a search in PBEsol, and corrected for its size, with r²SCAN's changes of energy in a larger supercell of 128 atoms", "program": "VASP 6.6.1, with our DFT code for the band gap and the permittivities, and pydefect 0.10.1 for the correction", "known_error": "Twenty donors' levels were 0.13 eV from measured ones on average, but the eight deeper than 0.1 eV were 0.3 off and the worst 1.2; those tests had no larger supercell and no relaxation in the hybrid. This method failed a later check on impurities in Ge, which was that check's only host with a gap under 1 eV. It missed 9 of 19 measured levels, and we allowed at most a fifth. With each missed one put at a band edge, it was off by 31% of the gap on average, and a guess of mid-gap by 24%. That leaves out 11 more, which it hadn't settled or hadn't been run for."}, "notes": ["A shallow level's depth isn't the hybrid's own, since the model takes its mass and permittivity from the study in r²SCAN."], "caution": "Some of these results are doubtful; see the notes after them.", "structure": {"origin_choice": 2, "cell": {"a": 5.673}, "sites": [["Ge", "8a", 0.125, 0.125, 0.125]], "relaxed_in": "r²SCAN", "starting_structure": "a measured one from the Crystallography Open Database"}, "values": {"host_band_gap_eV": 0.77, "stable_charges": [1, 0], "further_charges_may_be_stable": true, "transition_levels": [{"charges": "+1/0", "above_valence_band_eV": 0.77, "below_conduction_band_eV": 0.0, "kind": "shallow donor"}]}, "measured": ["Measured on Ge (Fd-3m): defect level below the conduction band 0.01 eV (for Sb, 298 K, donor).", "Measured on Ge (Fd-3m): defect level below the conduction band 9.6 meV, or 0.0096 eV (for Sb, donor, approximate).", "Measured on Ge (Fd-3m): defect level below the conduction band 9.6 meV (for Sb, donor ground state).", "Measured on Ge (Fd-3m): defect level below the conduction band 9.6 meV (for Sb, donor, approximate).", "Measured on Ge (diamond, Fd-3m): defect level below the conduction band 0.0096 eV (for Sb, donor)."], "ground_state": {"method": "r²SCAN", "program": "our DFT code", "energy_above_hull_meV_per_atom": 0, "magnetic_order": "none"}, "notes_on_the_results": {"notes": ["Charges from +1 to −1 were calculated, in a supercell of 54 atoms whose images lie 12.0 Å apart. There, at one mean-value k-point, away from Γ, VASP relaxed ten defect structures with PBEsol, and then, with r²SCAN, the best at each charge that the defect held. A relaxation stops, often at its first step in the second functional, once it is predicted to gain under 4 meV more in the first or 8 meV in the second, and that gain is counted. One that runs out of steps may have up to 50 meV left. The size correction (after Kumagai and Oba) uses a static permittivity of 17.5. Across a direct gap of only 0.37 eV that permittivity may be too large, and so the correction too small.", "VASP then relaxed the perfect cell and three of the defect's structures in HSE06, on the same lattice. The perfect cell's atoms hardly moved. The valence-band top is the perfect cell's highest level, moved by r²SCAN's step from its k-point to the true top, and the gap of 0.8 eV is HSE06's by our DFT code.", "With r²SCAN, VASP also relaxed the states that are stable or nearly so in a larger supercell, of 128 atoms whose images lie 16.0 Å apart, and corrected them likewise. That changed their energies by −0.02 eV at +1. HSE06 wasn't run in that cell, and its energies at those charges are given the same changes.", "As the Fermi level rises through the gap, the defect's charge goes from +1 to 0. (+1/0) is shallow: no deeper state of its electron was found, and a hydrogen-like model with a calculated band mass of 0.048 free-electron masses binds it by under 0.01 eV. No negative state was found to be stable in the gap.", "Counting from the valence-band top, the study from r²SCAN's energies, in the same gap, has (+1/0) shallow, under 0.01 eV from the conduction-band bottom by a hydrogen-like model.", "At a charge of +1, it has 4 Ge at 2.62 Å, where Ge had 4 Ge at 2.46 Å.", "The defect's own relaxation in HSE06 gained 0.00 eV at +1, 0.01 eV at 0 and 0.01 eV at −1.", "A DX centre isn't ruled out, since the search has missed that deep state of charge −1 in other such donors. With so narrow a gap in r²SCAN the bands are far from parabolic, so the band mass is rough, and so is a shallow level's depth. Only the nearest neighbours are listed, so longer bonds may be left out.", "The remaining notes are on the crystal's structure and ground state.", "In r²SCAN, a gap as narrow as this crystal's is often half the real one, or less."]}, "run_times": {"this_property": ["Our DFT code, r²SCAN single point (2 atoms, 6×6×6 k-mesh): 4 s on 4 vCPUs (Intel Xeon).", "Our DFT code, HSE06 single point with band energies (2 atoms, 7×7×7 k-mesh, bands at 3 k-points): 10 s on 16 vCPUs (AMD EPYC).", "Our DFT code, r²SCAN single point with band energies (2 atoms, 7×7×7 k-mesh, bands at 4 k-points): 5 s on 4 vCPUs (Intel Xeon).", "Our DFT code, r²SCAN DFPT Γ-point phonons, permittivity and Born charges with their ground state (2 atoms, 9×9×9 k-mesh, 9×9×9 k-mesh for the density and further k-points of its own for the field's response): 20 s on 4 vCPUs (Intel Xeon).", "pydefect, finite-size charge corrections, 12 runs: 2 to 3 s each on 4 vCPUs (AMD EPYC), summing to 26 s.", "Its runs, timed or not, include those on the perfect crystal, and the semilocal search for the defect's structures."]}}